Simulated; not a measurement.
{"formula": "Sc4Co3Pd", "space_group": "P4/mmm", "property": "magnetocrystalline anisotropy and orbital moments", "method": {"name": "r²SCAN with spin–orbit coupling, in the projected form, by second variation, summed by tetrahedra", "program": "dft", "known_error": "On 20 ferromagnetic metals in our tests, given their measured structures and orders, it had the measured easy direction for 16 and the anisotropy constant within a factor of two for 10, but another order can reverse its sign. r²SCAN has no unique form for spins that can tilt. On 60 random magnets with small cells, in the DFT code but with smearing, older PAW data and coarser k-meshes, the spin–orbit part in its multicollinear form, which we trust less, differed from the projected form's by a median of 21%, and had the other sign for 6. In the projected form, second variation came within 10% of self-consistent runs for 56 of the 58 of those that had both."}, "notes": ["The anisotropy is for 0 K, and includes the dipolar energy. We haven't tested the orbital moments against measurements.", "An element's sites are numbered as they come in the structure.", "The remaining notes are on the crystal's structure and ground state.", "r²SCAN puts the magnetic metals Cr, Fe and Co too low in energy beside many of their compounds, so one that has been made can seem unstable, most of all where that element is among its competing phases.", "r²SCAN can give a metal moments that are too large, or that the real one lacks, and can choose the wrong order."], "values": {"anisotropy_constant_MJ_per_m3": -0.08, "anisotropy_energy_meV_per_magnetic_atom": -0.022, "easy_plane_at_right_angles_to": "c", "direction_is_clear_of_the_k_point_error": true, "spin_magnetisation_T": 0.12, "orbital_moments_μB": {"spins along c": {"Sc": -0.008, "Co1": 0.044, "Co2": 0.05, "Co3": 0.043, "Pd": 0.014}, "spins along a": {"Sc": -0.008, "Co1": 0.045, "Co2": 0.048, "Co3": 0.047, "Pd": 0.015}}}, "structure": {"cell": {"a": 4.508, "c": 6.39}, "sites": [["Sc", "4i", 0, 0.5, 0.2415], ["Co", "1a", 0, 0, 0], ["Co", "1b", 0, 0, 0.5], ["Co", "1c", 0.5, 0.5, 0], ["Pd", "1d", 0.5, 0.5, 0.5]], "relaxed_in": "r²SCAN", "starting_structure": "a calculated one from the Alexandria database"}, "ground_state": {"method": "r²SCAN", "program": "dft", "energy_above_hull_meV_per_atom": 15, "magnetic_order": "ferromagnetic"}, "notes_on_the_results": {"notes": ["Spin–orbit coupling is added to the collinear state by second variation. In r²SCAN the spin moments within atomic spheres are Sc −0.30, Co1 1.29, Co2 1.39, Co3 1.31, Pd 0.10 μB.", "The spins lie in the plane at right angles to c. Along c they cost 0.0215 meV per magnetic atom more, so K = −0.080 MJ/m³, to within about 0.019 from the k-points and how they are summed.", "In meV per magnetic atom, the energy along a less that along c is made of −0.0160 from spin–orbit coupling in second variation with smearing, −0.0053 from removing the smearing and −0.0002 from the dipolar fields between the atoms (without a sample's shape). Half the change in each element's spin–orbit energy is Sc +0.0021, Co −0.0021, Pd −0.0170. That splits what two elements cause together equally between them, and would add up to the first part if second order were exact.", "Orbital moments are means over a site's atoms, projected on orthogonalised (Löwdin) atomic orbitals, in second variation, and positive where parallel to the atom's spin.", "The anisotropy field 2|K|/M would be 1.64 T, but no field, magnetic hardness or energy product is given as a value where μ₀M is under 0.2 T.", "The dipolar part is summed over the spin density of the run without spin–orbit coupling. It leaves out each atom's field on itself, taking an atom to be all the points that lie nearest to it. With touching spheres as the atoms, it would be −0.0004 meV per magnetic atom, in place of −0.0002.", "In its projected form, r²SCAN sees the spin density only along the direction that is being tested, so a tilt of the spins away from that direction has no exchange field.", "The finest k-mesh has 2,048 points. The directions' energies are summed on it by tetrahedra, which have no smearing but converge more slowly with the k-mesh. The density, the spin and orbital moments and the elements' shares have a Gaussian smearing of 0.1 eV. The PAW data and the cutoff, of 561 eV, are the defaults of the DFT code."]}, "run_times": {"this_property": ["r²SCAN single point (8 atoms, 256 k-points, spin-polarised): 20 s on 4 vCPUs (Intel Xeon).", "NumPy and SciPy, dipolar sum over the spin density: 4 s on 4 vCPUs (Intel Xeon).", "r²SCAN single point with force-theorem magnetic anisotropy, continued from the converged state (8 atoms, 256 k-points, 2,048-point k-mesh for the non-self-consistent bands, spin-polarised): 2.4 min on 4 vCPUs (Intel Xeon).", "Together these used 11 vCPU-minutes."]}}